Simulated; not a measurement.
{"material": "amorphous Ta₅₀Nb₃₂W₁₈ oxide", "family": "optical oxide films and glasses", "design": {"base": "Ta", "second": "Nb", "second_percent": 32, "third": "W", "third_percent": 18, "fourth": null, "fourth_percent": 0}, "nominal_atomic_percent": {"Nb": 8.91, "O": 72.14, "Ta": 13.93, "W": 5.01}, "method": "The learned potential PET-MAD-S 1.6 cooled 6 melts of about 99 atoms (starting temperature 3900 to 4400 K) at 87 to 96 K/ps, with its pressure corrected to DFT's, to 45% of their starting temperature, and then to 300 K in a few ps. r²SCAN+rVV10 then relaxed each glass's atoms and volume at 0 K. Springs kept the hot anions from pairing. So fast a quench leaves more disorder than a real glass has, and the composition may really crystallise or unmix. VASP then calculated the cells in r²SCAN+rVV10 at one k-point, without spin. A cell counts as relaxed if no force is over 0.15 eV/Å. A learned potential proposes how the ions follow a strain or a field, and directions in which it slides are pinned. That can leave one cell's modulus a fifth too high. The moduli are Voigt's averages, an upper bound. Neighbours are counted within 1.32 times the cation's usual distance to its three nearest anions, and their means are over the cations. The mean bond length averages each kind of bond's median. The formation energy is from the elements' crystals and molecules, whose runs had their own cutoff and k-meshes, with no correction. The electrons' responses are plain r²SCAN's. The spectrum is of independent electrons on a finer mesh, with the empty bands raised by HSE06's shift. Tauc's line is fitted where α is 30,000 to 200,000 per cm, and no gap is given where it ends well below the cells' lowest transitions. The index is at 633 nm, from ε∞ in a finite field, with that spectrum's dispersion.", "check_against_measurements": {"summary": "Against measurements on dense films and bulk glasses of oxides and oxynitrides, this method's mean error, and its root-mean-square error in a change, were: density 1% low and 5% (45 cases); Young's modulus 18% low and 21% (29 cases); index 1% high and 3% (34 cases); dielectric constant κ 3% low and 37% (76 cases); Tauc gap 13% low and 23% (31 cases, and 1 with no value). Over amorphous materials of all sorts, they were 1% high and 2% for 50 bond lengths, and 1% high and 13% for 53 coordination numbers. No formation energy or thermal conductivity was compared.", "properties": {"density": {"bar": "met", "least_change_taken_as_resolved": "12%"}, "Young's modulus": {"bar": "missed, with an error in a change of 21% (23% among films), against a bar of 11% and 64% for predicting no change", "least_change_taken_as_resolved": "26%"}, "refractive index": {"bar": "missed, with an error in a change of 4.1% among films, against a bar of 3.5% and 19% for predicting no change", "least_change_taken_as_resolved": "7%"}, "dielectric constant κ": {"bar": "missed, with an error in a change of 37% (45% among films), against a bar of 15% and 90% for predicting no change", "least_change_taken_as_resolved": "57%"}, "Tauc gap": {"bar": "missed, with an error in a change of 23%, against a bar of 9% and 39% for predicting no change", "least_change_taken_as_resolved": "26%"}, "mean bond length": {"bar": "missed, with an error in a change of 2.7% among films, against a bar of 2% and 22% for predicting no change", "least_change_taken_as_resolved": "4%"}, "mean coordination number": {"bar": "missed, with an error in a change of 13% (15% among films), against a bar of 10% and 69% for predicting no change", "least_change_taken_as_resolved": "17%"}}}, "density_g_per_cm3": {"mean": 5.855, "standard_error": 0.22, "cells": 6}, "youngs_modulus_gpa": {"mean": 72.608, "standard_error": 4.186, "cells": 6}, "refractive_index": {"mean": 2.062, "standard_error": 0.03, "cells": 4}, "static_dielectric_constant": {"mean": 20.127, "standard_error": 2.011, "cells": 4}, "tauc_gap_ev": {"mean": 4.142, "standard_error": 0.042, "cells": 4}, "mean_coordination": {"mean": 5.506, "standard_error": 0.056, "cells": 6}, "mean_bond_length_angstrom": {"mean": 1.938, "standard_error": 0.006, "cells": 6}, "formation_energy_ev_per_atom": {"mean": -2.794, "standard_error": 0.011, "cells": 6}, "reuss_lower_bound_on_youngs_modulus_gpa": 60.562, "neighbours": {"Nb": {"O": {"number": 5.415, "median_distance_angstrom": 1.943}}, "O": {"Nb": {"number": 0.667, "median_distance_angstrom": 1.943}, "Ta": {"number": 1.093, "median_distance_angstrom": 1.961}, "W": {"number": 0.365, "median_distance_angstrom": 1.857}}, "Ta": {"O": {"number": 5.663, "median_distance_angstrom": 1.961}}, "W": {"O": {"number": 5.233, "median_distance_angstrom": 1.857}}}, "spectrum": {"note": "Near and below the gap it includes the defect states that so fast a quench leaves.", "photon_energy_ev": [3.1, 3.6, 4.1, 4.6, 5.1, 5.6, 6.1, 6.6, 7.1], "epsilon_2": [0.0, 0.0, 0.022, 0.621, 2.464, 4.366, 5.224, 5.218, 4.865]}, "notes_on_the_results": {"remarks": ["HSE06's highest filled and lowest empty levels at Γ, which may be a defect's, lie 4.27, 4.14, 4.40, 4.08 eV apart in the cells. It puts the six levels on each side of the gap 1.03 eV further apart, on average, than r²SCAN does.", "Tauc's line is fitted to the cells' mean r²SCAN spectrum of independent electrons, raised by that much, where α is 30,000 to 200,000 cm⁻¹. α first reaches 10,000 cm⁻¹ at 4.30 eV and 100,000 cm⁻¹ at 4.80 eV.", "The cells' own indices are 2.135, 2.079, 2.033, 2.000, and those cells' mean density is 5.832 g/cm³."]}, "run_times": ["melt and quench on the learned potential PET-MAD-S 1.6 (with VASP's single points, to correct its pressure), 6 runs (97 to 104 atoms): 4,935 to 12,919 s each on 4 vCPUs (AMD EPYC, Intel Xeon).", "r²SCAN+rVV10 relaxation in VASP, 6 runs (97 to 104 atoms): 824 to 3,313 s each on 16 vCPUs (AMD EPYC).", "r²SCAN response to a field in VASP, 4 runs (97 to 104 atoms): 3,307 to 8,334 s each on 16 vCPUs (AMD EPYC, Intel Xeon).", "r²SCAN+rVV10 force constants in VASP, 4 runs (97 to 104 atoms): 633 to 1,012 s each on 16 vCPUs (AMD EPYC, Intel Xeon).", "r²SCAN+rVV10 elastic constants in VASP, 6 runs (97 to 104 atoms): 956 to 3,112 s each on 16 vCPUs (AMD EPYC, Intel Xeon).", "HSE06 levels in VASP, 4 runs (97 to 104 atoms): 291 to 607 s each on 16 vCPUs (AMD EPYC, Intel Xeon).", "r²SCAN optical spectrum in VASP, 4 runs (97 to 104 atoms): 896 to 1,514 s each on 16 vCPUs (AMD EPYC).", "r²SCAN response to a field in VASP (again, by damped steps, as the Born charges had missed their sum rule), 2 runs (97 to 104 atoms): 7,542 to 10,112 s each on 16 vCPUs (AMD EPYC)."]}